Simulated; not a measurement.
{"formula": "CdZnSe2", "space_group": "R3m", "property": "dielectric response", "method": {"name": "r²SCAN perturbation theory for the field, and r²SCAN+rVV10 finite displacements for the vibrations, at 0 K", "program": "dft", "known_error": "In our tests against measurements, in r²SCAN, electronic permittivities of main-group and closed-shell compounds were typically 4% too high (65 crystals), and static ones under 20 were 4% off (85, mostly measured at room temperature)."}, "notes": ["In our tests on crystals that have gaps under 1.5 eV and no Pb or Bi, the electronic permittivity was up to 40% off.", "The indices and the reflectance, at normal incidence, hold well below the gap and above the vibrations, and the polarisability is by Clausius and Mossotti's relation. A single permittivity is a mean over directions, and the single index and the reflectance follow from the mean electronic permittivity. The principal indices are listed lowest first, and the birefringence is their spread.", "Tensors have x along a and y in the plane of a and b, and a Born tensor is that of the atom at its site's listed position, with a row for each direction of the field. An element's sites are numbered in the structure's order.", "The listed frequencies are harmonic, at Γ and transverse, with each degenerate set given once. Stability away from Γ wasn't calculated.", "The static permittivity is for a cell that keeps its shape, so it leaves out any part from a piezoelectric strain.", "The remaining notes are on the crystal's structure and ground state.", "The gap in r²SCAN+rVV10 is typically 20 to 30% too narrow, by our tests."], "caution": "Some of these results are doubtful; see the notes after them.", "values": {"static_permittivity": 9.85, "electronic_permittivity": 6.54, "ionic_permittivity": 3.31, "refractive_index": 2.56, "principal_refractive_indices": [2.552, 2.552, 2.571], "birefringence": 0.02, "reflectance_below_the_gap": 0.192, "electronic_polarisability_Å3_per_formula_unit": 15.7, "static_permittivity_tensor": [[9.96, 0, 0], [0, 9.96, 0], [0, 0, 9.63]], "electronic_permittivity_tensor": [[6.51, 0, 0], [0, 6.51, 0], [0, 0, 6.61]], "born_charges_e": [{"site": "Cd", "mean": 2.17, "tensor": [[2.12, 0, 0], [0, 2.12, 0], [0, 0, 2.28]]}, {"site": "Zn", "mean": 2.13, "tensor": [[2.17, 0, 0], [0, 2.17, 0], [0, 0, 2.06]]}, {"site": "Se1", "mean": -2.16, "tensor": [[-2.25, 0, 0], [0, -2.25, 0], [0, 0, -1.98]]}, {"site": "Se2", "mean": -2.14, "tensor": [[-2.04, 0, 0], [0, -2.04, 0], [0, 0, -2.36]]}], "infrared_active_frequencies_cm-1": [40, 150, 181, 186, 187, 214], "permittivity_that_each_adds": [0.04, 0.06, 2.25, 0.64, 0.01, 0.31], "other_optical_frequencies_cm-1": [], "highest_polar_longitudinal_frequency_cm-1": 240}, "structure": {"cell": {"a": 4.135, "c": 20.51}, "sites": [["Cd", "3a", 0, 0, 0], ["Zn", "3a", 0, 0, 0.4974], ["Se", "3a", 0, 0, 0.1282], ["Se", "3a", 0, 0, 0.6161]], "relaxed_in": "r²SCAN+rVV10", "starting_structure": "a calculated one from the Materials Project"}, "ground_state": {"method": "r²SCAN+rVV10", "program": "dft", "energy_above_hull_meV_per_atom": 27, "magnetic_order": "none"}, "notes_on_the_results": {"notes": ["The least direct gap is only 1.18 eV in r²SCAN, whose gaps are usually too narrow, so the electronic permittivity and the figures that follow from it may be too large. In our tests r²SCAN's ε∞ was 7% above measurement in GaAs, but 29% in Cu₂O, whose band edge has d states.", "Of the 3.31 that the ions add to the mean permittivity, 2.25 comes from the vibration at 181 cm⁻¹ (kinetic energy 51% Se, 31% Zn and 18% Cd), 0.64 from that at 186 cm⁻¹ (69% Se, 21% Cd and 11% Zn) and 0.31 from that at 214 cm⁻¹ (60% Se and 40% Zn). The polar vibrations' mean frequency, weighted by what each adds and taken over inverse squares, is 184 cm⁻¹. That leaves out those under 150 cm⁻¹, which together add only 0.04.", "The lowest optical vibration's kinetic energy is 42% Se, 30% Cd and 29% Zn, and the highest one's 60% Se and 40% Zn.", "The remaining notes are on the crystal's structure and ground state.", "Another structure of this formula, one built by analogy in space group I-42d, lies 23 meV per atom below the crystal."]}, "run_times": {"this_property": ["r²SCAN+rVV10 finite-difference Γ-point phonons with their ground state (4 atoms, 256 k-points): 21 s on 16 vCPUs (AMD EPYC).", "r²SCAN DFPT permittivity and Born charges with their ground state (4 atoms, 256 k-points, 864-point k-mesh for the density and further k-points of its own for the field's response): 67 s on 4 vCPUs (AMD EPYC).", "Together these used 10 vCPU-minutes."]}}